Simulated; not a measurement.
{"formula": "VSbO5", "space_group": "C2/c", "property": "refractive index and optical absorption", "method": {"name": "r²SCAN by independent particles, moved to HSE06's gap, without excitons, local fields, phonons or spin–orbit coupling", "program": "dft", "known_error": "In our tests on 54 crystals with direct gaps over 1.2 eV, it missed the refractive index measured below the gap by 3% on average, while Abbe numbers were about a quarter too high, and absorption near the edge was often only half the measured."}, "notes": ["If p, d or f levels of Sb form a band edge, spin–orbit coupling mixes them, which can brighten a weak or forbidden transition, though not one that parity forbids, and can shrink the spread between polarisations.", "The onsets share the error of HSE06's gap. In our tests on 25 oxides of early transition metals to which it gave 2 to 4 eV, HSE06 missed the measured gap, mostly an edge of absorption, by 0.4 eV on average, and was usually too wide.", "Coordinates of k are in the reciprocal axes of the conventional cell.", "The remaining notes are on the crystal's structure and ground state.", "In our tests on thirteen oxides of pentavalent V, the gap in r²SCAN was from 13% narrower than the measured one to 30% wider, and more often wider."], "structure": {"cell": {"a": 7.085, "b": 8.637, "c": 7.204, "beta": 113.9}, "sites": [["V", "4e", 0, 0.3366, 0.25], ["Sb", "4a", 0, 0, 0], ["O", "4e", 0, 0.9219, 0.25], ["O", "8f", 0.0769, 0.2147, 0.1091], ["O", "8f", 0.202, 0.4481, 0.406]], "relaxed_in": "r²SCAN", "starting_structure": "a calculated one, made by putting other elements into a structure from the Materials Project or the Crystallography Open Database and relaxing it with the learned potential PET-OMat"}, "values": {"refractive_index_at_long_wavelengths": 1.97, "electronic_permittivity": 3.86, "refractive_index_at_589_nm": 2.03, "refractive_index_at_589_nm_by_polarisation": {"at 27° from c": 1.97, "at 51° from a": 2.04, "along b": 2.07}, "birefringence_at_long_wavelengths": 0.087, "birefringence_at_589_nm": 0.101, "abbe_number": 22, "onset_of_direct_absorption_at_1_per_μm_eV": 4.14, "onset_above_band_gap_eV": 0.66, "onset_of_direct_absorption_at_10_per_μm_eV": 4.56, "direct_absorption_at_589_nm_per_μm": 0, "efficiency_of_an_ideal_solar_cell_0.5_μm_thick_by_direct_absorption_percent": 0.1}, "ground_state": {"method": "r²SCAN", "program": "dft", "energy_above_hull_meV_per_atom": 0, "magnetic_order": "none"}, "notes_on_the_results": {"notes": ["Every transition is moved up by 1.12 eV, which makes the least direct gap 3.49 eV, as in HSE06. That is also its band gap.", "The transition across r²SCAN's least direct gap, at the zone-boundary point k = (0, 1, 0), is forbidden or nearly so: its Kane energy 2|p|²/m is under 0.01 eV. The first transition at that point whose mean Kane energy is 1 eV or more lies 2.25 eV higher.", "Direct absorption that is under 1 per μm, but can still matter in a thick piece, begins at the least direct gap of 3.49 eV.", "Some polarisation reaches 1 per μm at 4.09 eV, and at 4.24 eV all of them do, a spread of 0.14 eV. The first polarisation lies along c and the last along b, 90° apart.", "Up to 10 eV, the mean ε₂, smoothed, has peaks of 4.4 at 5.6 eV, 5.1 at 7.6 eV and 4.3 at 9.1 eV."]}, "run_times": {"this_property": ["HSE06 single point with band energies (14 atoms, 48 k-points, bands at 3 k-points): 22 s on 16 vCPUs (AMD EPYC).", "r²SCAN single point with independent-particle optics, 2 runs (14 atoms, 100 k-points): 14 s (1 k-point for the optics, 31 empty bands) and 2.7 min (54 empty bands) on 4 vCPUs (AMD EPYC).", "Together these used 18 vCPU-minutes."]}}